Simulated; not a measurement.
{"formula": "Y6IrO12", "space_group": "R-3", "property": "lattice thermal conductivity", "of": {"temperature_K": 600}, "method": {"name": "the phonons' Boltzmann equation with three-phonon, four-phonon and isotope scattering but none by spins, and wave-like tunnelling between branches, on forces from r²SCAN", "program": "The DFT code, phono3py 4.13 and FourPhonon 1.3, with our own scripts for the force constants", "known_error": "In our test of r²SCAN near 300 K on 7 crystals with such strongly damped phonons, it was typically a factor of 1.4 from the measured value, and mostly too low. None of those was a metal or a magnet, or held hydrogen."}, "notes": ["The crystal is taken as perfectly ordered, and any mixing of its elements on one kind of site, as in a solid solution, would usually lower the conductivity, and greatly if their masses differ widely.", "The conductivity is a mean over directions, for the perfect lattice as it is at 0 K, whether or not that survives to this temperature.", "The force constants were fitted to the forces in 38 randomly displaced supercells, with Born charges found by perturbation theory with PBEsol+U, on the crystal as relaxed in that, with a U of 2.5 eV on Ir.", "The strongest bonds set the cubic forces' share, which says little of a loosely held atom.", "The carriers' medians are weighted by the heat that each mode carries, and that of the free path needn't be the product of the other two. These medians follow whichever modes still carry the heat, so more scattering can raise them.", "Branches are counted from the lowest at each wavevector.", "The phonons' mesh has 375 wavevectors, and a listed mode's share of the heat is that of all its equivalent wavevectors together. The modes nearest Γ also stand for the longer waves that the mesh misses, so their shares, and those of the lowest frequencies, depend on the mesh.", "Tunnelling between branches is in the conductivity, and is left out of the shares of the heat and of the medians.", "The grains' walls are taken to scatter every phonon. The values by axis within one grain have the bulk crystal's tunnelling.", "An element's sites are numbered in the order in which the structure lists them.", "The heat capacity and the diffusivity too are the vibrations' alone.", "Wavevectors q are in the reciprocal axes of the conventional cell.", "The values leave out spin–orbit coupling.", "The remaining notes are on the crystal's structure and ground state.", "With spin–orbit coupling a gap in r²SCAN is usually too narrow, so it needn't be nearer the real one than the gap without.", "The magnetic orders were compared without spin–orbit coupling, which is strong on Ir, and can change which is lowest.", "r²SCAN can choose the wrong magnetic order, or give one to a crystal that really has none."], "caution": "Some of these results are doubtful; see the notes after them.", "values": {"conductivity_W_per_m_K": 2.9, "conductivity_by_axis_W_per_m_K": {"a": 2.8, "b": 2.8, "c": 3.3}, "isotopically_pure_conductivity_W_per_m_K": 2.9, "conductivity_in_100_nm_grains_W_per_m_K": 2.3, "conductivity_by_axis_within_one_100_nm_grain_W_per_m_K": {"a": 2.2, "b": 2.2, "c": 2.6}, "frequency_below_which_heat_is_carried_in_100_nm_grains_cm-1": {"50%": 71, "90%": 235}, "percent_of_heat_by_the_lowest_three_branches_in_100_nm_grains": 75, "lattice_thermal_diffusivity_mm2_per_s": 1.0, "isochoric_heat_capacity_MJ_per_m3_K": 2.88, "heat_carriers": {"median_free_path_nm": 20, "median_speed_km_per_s": 3.3, "median_lifetime_ps": 5.6, "percent_of_heat_capacity_that_carries_half_the_heat": 0.51}, "frequency_below_which_heat_is_carried_cm-1": {"50%": 66, "90%": 170}, "percent_of_heat_by_frequency_cm-1": {"0 to 50": 36, "50 to 100": 42, "100 to 150": 10, "150 to 200": 3, "200 to 250": 1, "250 to 300": 1, "300 to 350": 1, "350 to 400": 1, "over 400": 5}, "percent_of_heat_by_branch": {"1": 21, "2": 36, "3": 24, "4": 2, "5": 1, "6": 1, "7 to 57": 15}, "modes_that_carry_the_most_heat": [{"branch": 2, "at": "q = (1/5, 0, 0)", "equivalent_wavevectors": 6, "frequency_cm-1": 28, "speed_km_per_s": 3.5, "lifetime_ps": 43, "percent_of_heat": 11.1}, {"branch": 3, "at": "q = (0, 1/5, 1/5)", "equivalent_wavevectors": 6, "frequency_cm-1": 68, "speed_km_per_s": 6.1, "lifetime_ps": 7.3, "percent_of_heat": 4.8}, {"branch": 3, "at": "q = (1/5, 0, 0)", "equivalent_wavevectors": 6, "frequency_cm-1": 50, "speed_km_per_s": 6.0, "lifetime_ps": 5.9, "percent_of_heat": 4.5}, {"branch": 3, "at": "q = (0, 0, 1/5)", "equivalent_wavevectors": 2, "frequency_cm-1": 46, "speed_km_per_s": 6.4, "lifetime_ps": 12, "percent_of_heat": 3.2}, {"branch": 3, "at": "q = (1/5, 0, 1/5)", "equivalent_wavevectors": 6, "frequency_cm-1": 67, "speed_km_per_s": 5.9, "lifetime_ps": 5.2, "percent_of_heat": 3.2}, {"branch": 1, "at": "q = (0, 0, 1/5)", "equivalent_wavevectors": 2, "frequency_cm-1": 26, "speed_km_per_s": 3.6, "lifetime_ps": 32, "percent_of_heat": 2.8}, {"branch": 2, "at": "q = (0, 0, 1/5)", "equivalent_wavevectors": 2, "frequency_cm-1": 26, "speed_km_per_s": 3.6, "lifetime_ps": 32, "percent_of_heat": 2.8}, {"branch": 1, "at": "q = (1/5, 0, 1/5)", "equivalent_wavevectors": 6, "frequency_cm-1": 37, "speed_km_per_s": 3.4, "lifetime_ps": 13, "percent_of_heat": 2.6}], "heat_capacity_weighted_anharmonic_linewidth_percent_of_frequency": 4.5, "cubic_forces_at_classical_thermal_displacements_percent_of_harmonic": 20, "four_phonon_percent_of_heat_carrying_phonons_scattering": 12, "tunnelling_percent_of_conductivity": 23}, "structure": {"cell": {"a": 9.755, "c": 9.324}, "sites": [["Y", "18f", 0.0427, 0.2547, 0.6443], ["Ir", "3a", 0, 0, 0], ["O", "18f", 0.0325, 0.2241, 0.401], ["O", "18f", 0.0414, 0.1859, 0.8892]], "relaxed_in": "r²SCAN", "starting_structure": "a calculated one from the Alexandria database"}, "ground_state": {"method": "r²SCAN", "program": "dft", "energy_above_hull_meV_per_atom": 0, "magnetic_order": "antiferromagnetic"}, "notes_on_the_results": {"notes": ["The forces are those of the antiferromagnetic state that was calculated, at 0 K. Its spins then have less symmetry than the crystal, so the fit averages the force constants over their domains, and misses the harmonic forces by 0.2%. Heat that the spins carry is left out, and so is their scattering of phonons. That scattering would lower the lattice's part, above all where the spins are disordered. In our test at 300 K, MnF₂, MnO and MnTe, and NiO and Fe₂O₃ with a U, came out at 0.7 to 1.4 times their measured conductivities, but Cr₂O₃ at 3.4 times.", "The conductivity would be 11% higher without four-phonon scattering, and unchanged in the relaxation-time approximation.", "Our own correction for the longest sound waves, which phono3py's mesh samples poorly, gives 13% of the conductivity.", "Tunnelling isn't calculated again for the mean values without four-phonon scattering, with one isotope of each element and in grains, but is held at 0.66 W/(m K).", "By the fitted force constants, the lowest optical mode at Γ is 116 cm⁻¹, with 90% of its kinetic energy on Y and 10% on O; and the lowest mode of the waves that double the cell, at q = (0, 1/2, 1), is 75 cm⁻¹, with 78% of its kinetic energy on Y and 22% on O (12% on O2 and 10% on O1).", "At 600 K its phonons are strongly damped. Heat then also shifts their frequencies, which is left out, and can change the value by a third or more.", "A separate calculation of its harmonic spectrum, by frozen waves, found no imaginary mode at its own wavevectors.", "The remaining notes are on the crystal's structure and ground state.", "The ground state's band edges weren't searched for again with spin–orbit coupling, so its gap with that may be too wide.", "Without a U, the gap in r²SCAN of a compound with moments on an open d shell can be several times too narrow."]}, "run_times": {"this_property": ["Drawing of randomly displaced supercells: 4 s on 4 vCPUs (AMD EPYC).", "r²SCAN single point, 42 runs (spin-polarised): from 42 s (114 atoms, 6 k-points) to 3.9 min (190 atoms, 6 k-points) on 16 vCPUs, summing to 65 min.", "PBEsol+U single point, 3 runs (38 atoms, spin-polarised): from 15 s (24 k-points) to 68 s (96 k-points) on 16 vCPUs, summing to 1.9 min.", "PBEsol+U relaxation (38 atoms, 40 k-points, spin-polarised, 6 steps): 53 s on 16 vCPUs (AMD EPYC).", "PBEsol+U single point with band energies, 3 runs (38 atoms, 100 k-points, spin-polarised): from 39 s (bands at 15 k-points) to 1.7 min (bands at 171 k-points) on 16 vCPUs (AMD EPYC), summing to 3.3 min.", "PBEsol+U DFPT permittivity and Born charges with their ground state (38 atoms, 60 k-points, 144-point k-mesh for the field's response in a reduced basis, spin-polarised): 13 min on 32 vCPUs (AMD EPYC).", "phono3py and FourPhonon, phonon Boltzmann transport with three-phonon scattering and randomly sampled four-phonon processes, after a fit of force constants to given forces (19 atoms, 375 three-phonon q-points): 4.0 min on 16 vCPUs (AMD EPYC).", "Together these used 27 vCPU-hours."]}}